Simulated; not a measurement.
{"formula": "AgAu4Al", "space_group": "Cmmm", "property": "plasma frequency and Fermi velocity", "method": {"name": "r²SCAN", "program": "The DFT code and BoltzTraP2 26.3.1", "known_error": "In our tests on 28 metals, its plasma frequencies missed the measured ones by 13% in the median and were mostly too high, most of all in the magnets Fe and FeSn, at 1.7 and 2.6 times the measured."}, "notes": ["BoltzTraP2 interpolated the bands from 3094 irreducible k-points. The sums over the Fermi surface are at 300 K, without spin–orbit coupling. The plasma frequency is Drude's, unscreened. All electrons are taken to have one mean free path λ, which isn't calculated. Correlations that make electrons heavier are left out."], "structure": {"cell": {"a": 4.271, "b": 23.513, "c": 4.301}, "sites": [["Ag", "4i", 0, 0.2905, 0], ["Au", "2a", 0, 0, 0], ["Au", "2c", 0.5, 0, 0.5], ["Au", "4i", 0, 0.1251, 0], ["Au", "4j", 0, 0.2091, 0.5], ["Au", "4j", 0, 0.3741, 0.5], ["Al", "4j", 0, 0.0649, 0.5]], "relaxed_in": "r²SCAN", "starting_structure": "a calculated one from the Alexandria database"}, "values": {"plasma_frequency_eV": 6.83, "rms_fermi_velocity_1e5_m_per_s": 10.5, "resistivity_times_mean_free_path_1e-16_ohm_m2": 11.5, "lowest_plasma_frequency_eV": 6.57, "highest_plasma_frequency_eV": 6.98, "resistivity_times_mean_free_path_along_best_axis_1e-16_ohm_m2": 10.9, "resistivity_times_mean_free_path_along_worst_axis_1e-16_ohm_m2": 12.2}, "ground_state": {"method": "r²SCAN", "program": "dft", "energy_above_hull_meV_per_atom": 23, "magnetic_order": "none"}, "notes_on_the_results": {"notes": ["The plasma frequency is 6.98 eV along c, 6.95 along b and 6.57 along a, with a root mean square of 6.83. On their own k-mesh, these sums have 0.29 states per eV and atom at the Fermi level.", "The resistivity times λ is 10.9 × 10⁻¹⁶ Ω m² along c, 11.6 along b and 12.2 along a, with a harmonic mean of 11.5."]}, "run_times": {"this_property": ["r²SCAN single point with band energies, 14 runs (12 atoms, 243 k-points): from 10 s (bands at 176 k-points) to 46 s (bands at 320 k-points) on 16 vCPUs, summing to 6.7 min.", "BoltzTraP2, band interpolation and Boltzmann transport, 5 runs (12 atoms): from 15 s (9 bands, 176 irreducible k-points) to 67 s (9 bands, 3,094 irreducible k-points) on 4 vCPUs (Intel Xeon), summing to 2.3 min.", "Together these used 1.9 vCPU-hours."]}}